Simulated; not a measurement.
{"formula": "RbNbO3", "space_group": "P4mm", "property": "point defect", "of": {"defect": "interstitial H"}, "method": {"name": "HSE06 supercell at one k-point, with the atoms held where r²SCAN left them after a search in PBEsol, and corrected for its size", "program": "VASP 6.6.1, with our DFT code for the band gap and the permittivities, and pydefect 0.10.1 for the correction", "known_error": "Hydrogen's levels were 0.09 eV from measured ones on average in eight semiconductors, though in wide gaps it came out deep where a shallow state is also seen."}, "notes": ["Charges from +1 to −1 were calculated, in a supercell of 50 atoms whose images lie 10.2 Å apart. There, at one mean-value k-point, away from Γ, VASP relaxed twelve defect structures with PBEsol, and then, with r²SCAN, the best at each charge that the defect held. A relaxation stops, often at its first step in the second functional, once it is predicted to gain under 4 meV more in the first or 8 meV in the second, and that gain is counted. One that runs out of steps may have up to 50 meV left. The size correction (after Kumagai and Oba) uses a static permittivity of 6 to 42 by axis.", "Only its likeliest places were calculated, so a lower one may have been missed. Only the nearest neighbours are listed, so longer bonds may be left out.", "A shallow level's depth isn't the hybrid's own, since the model takes its mass and permittivity from the study in r²SCAN. In such a compound of Nb, HSE06's gap may be too wide as well as too narrow, and the levels' depths err with it.", "The remaining notes are on the crystal's structure and ground state.", "The measured crystal that matches it was made under high pressure, and may be only metastable at normal pressure.", "A real form can lie above another if it is made at high pressure or temperature. DFT can also misrank two forms, as r²SCAN puts rutile above anatase, and hcp Co above bcc.", "The gap in r²SCAN is typically 20 to 30% too narrow, by our tests."], "caution": "Some of these results are doubtful; see the notes after them.", "values": {"host_band_gap_eV": 3.06, "stable_charges": [1, 0], "transition_levels": [{"charges": "+1/0", "above_valence_band_eV": 3.05, "below_conduction_band_eV": 0.01, "kind": "shallow donor"}]}, "structure": {"cell": {"a": 3.837, "c": 5.506}, "sites": [["Rb", "1a", 0, 0, 0], ["Nb", "1b", 0.5, 0.5, 0.5083], ["O", "1b", 0.5, 0.5, 0.1854], ["O", "2c", 0.5, 0, 0.5974]], "relaxed_in": "r²SCAN", "starting_structure": "a measured one from the Crystallography Open Database"}, "ground_state": {"method": "r²SCAN", "program": "our DFT code", "energy_above_hull_meV_per_atom": 19, "magnetic_order": "none"}, "notes_on_the_results": {"notes": ["VASP then ran HSE06 on three of the defect's structures and on the perfect cell, with the atoms held. Those are the states that were stable in r²SCAN or might become so, and the hybrid hasn't tested any other charge. The valence-band top is the perfect cell's highest level, moved by r²SCAN's step from its k-point to the true top, and the gap of 3.1 eV is HSE06's by our DFT code.", "As the Fermi level rises through the gap, the defect's charge goes from +1 to 0. (+1/0) is shallow: no deeper state of its electron was found, and a hydrogen-like model with a calculated band mass of 0.51 free-electron masses binds it by roughly 0.014 eV. No negative state was found to be stable in the gap (though the crossing (+1/−1) lies only 0.19 eV inside the conduction band).", "Counting from the valence-band top, the study from r²SCAN's energies, in the same gap, has (+1/0) shallow, about 0.014 eV from the conduction-band bottom by a hydrogen-like model.", "At a charge of +1, it has 1 O at 0.99 Å.", "In HSE06 some of the charge is in a band at a charge of 0, so that state is left out.", "These further numbers aren't settled. A state at a charge of 0 isn't counted, since some of the charge is in a band. If it is counted, then by HSE06's own states, at +1, 0 and −1, (+1/0) lies 0.36 eV below the conduction-band bottom. The energy of so spread an electron depends on the cell. At its one k-point, the perfect crystal's lowest empty level lies 0.00 eV above the conduction-band bottom, and the electron gains up to 0.16 eV by exchange with itself.", "The remaining notes are on the crystal's structure and ground state.", "The crystal's relaxation moved far from the starting structure.", "Its volume ends 17% larger and its cell's c ends 28% longer than in the measured structure from which it began, which is beyond the usual error.", "The crystal lies 19 meV per atom above another structure of this formula, a measured one (COD 1530739) in space group P-1."]}, "run_times": {"this_property": ["Our DFT code, r²SCAN single point (5 atoms, 100 k-points): 6 s on 4 vCPUs (Intel Xeon).", "Our DFT code, HSE06 single point with band energies (5 atoms, 108 k-points, bands at 2 k-points): 11 s on 16 vCPUs (AMD EPYC).", "Our DFT code, r²SCAN single point with band energies (5 atoms, 216 k-points, bands at 4 k-points): 11 s on 4 vCPUs (Intel Xeon).", "Our DFT code, r²SCAN DFPT Γ-point phonons, permittivity and Born charges with their ground state (5 atoms, 100 k-points, further k-points of its own for the field's response): 63 s on 4 vCPUs (Intel Xeon).", "pydefect, finite-size charge corrections, 14 runs: 2 to 5 s each on 4 vCPUs, summing to 41 s.", "Its runs, timed or not, include those on the perfect crystal, and the semilocal search for the defect's structures."]}}